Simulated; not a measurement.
{"formula": "SrCrO4", "space_group": "I4_1/a", "property": "band gap under pressure", "method": {"name": "r²SCAN, from cells of slightly less and more volume with the shape and atoms relaxed, at 0 K", "program": "dft", "known_error": "In our tests of r²SCAN on nine mostly stiff crystals without moments, the gap's dE/d ln V was on average 1.0 eV from the measured one and its dE/dP 7 meV per GPa, though a soft crystal's error per GPa can be many times that."}, "notes": ["The remaining notes are on the crystal's structure and ground state.", "In a chromate or an alkali metal's vanadate, the gap in r²SCAN can be too wide, as four were by 15 to 23% in our tests."], "caution": "Some of these results are doubtful; see the notes after them.", "values": {"gap_slope_with_pressure_meV_per_GPa": -2.0, "gap_slope_with_log_volume_eV": 0.16, "least_direct_gap_slope_with_log_volume_eV": 0.2, "hydrostatic_bulk_modulus_GPa": 77.3}, "measured": ["Measured on SrCrO4 (P21/c): pressure slope of the gap 17 meV/GPa (give or take 5, of the indirect edge, by optical absorption, on a single crystal)."], "structure": {"origin_choice": 2, "cell": {"a": 5.189, "c": 12.325}, "sites": [["Sr", "4a", 0, 0.25, 0.125], ["Cr", "4b", 0, 0.25, 0.625], ["O", "16f", 0.1067, 0.0101, 0.6995]], "relaxed_in": "r²SCAN", "starting_structure": "a calculated one from the Open Quantum Materials Database"}, "ground_state": {"method": "r²SCAN", "program": "dft", "energy_above_hull_meV_per_atom": 14, "band_gap_eV": 2.72, "magnetic_order": "none"}, "notes_on_the_results": {"notes": ["With 2% less and more volume (steps of 0.02 in ln V), and the shape and atoms relaxed, the pressure changes by +1.63 and −1.46 GPa, which is a bulk modulus of 77.3 GPa. Each 1% of volume changes a by 0.31% and c by 0.37%.", "The r²SCAN gap changes by −3 meV when squeezed and by +4 meV when stretched, so dE/d ln V is 0.16 eV and dE/dP is −2.0 meV per GPa.", "The least direct gap changes by −4 meV when squeezed and by +4 meV when stretched, so its dE/d ln V is 0.20 eV and its dE/dP is −2.6 meV per GPa.", "A slope of under 1 eV in the volume is within the method's error, so even its sign is unsure.", "The remaining notes are on the crystal's structure and ground state.", "The crystal lies 14 meV per atom above another structure of this formula, a measured one (COD 9014695) in space group P2_1/c."]}, "run_times": {"this_property": ["r²SCAN relaxation in a fixed cell, 5 runs (12 atoms, 245 k-points): from 6 s (1 step) to 13 s (4 steps) on 16 vCPUs (AMD EPYC), summing to 45 s.", "r²SCAN single point with band energies, 3 runs (12 atoms, 75 k-points, bands at 27 k-points): 8 to 11 s each on 4 vCPUs (AMD EPYC), summing to 29 s.", "Together these used 14 vCPU-minutes."]}}